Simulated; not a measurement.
{"formula": "SrRuO3", "space_group": "R-3c", "property": "band gap", "method": {"name": "HSE06, without phonons or spin–orbit coupling", "program": "dft", "known_error": "In our tests HSE06 and r²SCAN disagreed on which magnets are half-metals, as on Co₂MnSi and Co₂FeSi, and we have no test of one spin's gap against measurement."}, "notes": ["HSE06 exaggerates a metal's splitting of the spins, and can make a half-metal of one that really has no such gap, or no moments.", "The calculation keeps the crystal's symmetry, so it could miss a gap that needs orbitals or charges to order, or atoms to pair.", "Spin–orbit coupling, which is left out, can open a gap in a partly filled 4d or 5d shell.", "The remaining notes are on the crystal's structure and ground state.", "Without a U, r²SCAN can turn an insulating oxide or halide with moments into a metal.", "r²SCAN can give a metal moments that are too large, or that the real one lacks, and can choose the wrong order."], "caution": "The crystal's structure or ground state is in some doubt; see the notes after the results.", "structure": {"cell": {"a": 5.598, "c": 13.414}, "sites": [["Sr", "6a", 0, 0, 0.25], ["Ru", "6b", 0, 0, 0], ["O", "18e", 0.4471, 0, 0.25]], "relaxed_in": "r²SCAN", "starting_structure": "a calculated one from the Open Quantum Materials Database"}, "values": {"band_gap_eV": 0.0, "gap_of_one_spin_eV": 2.04}, "measured": ["Measured on SrRuO3 (Pnma): band gap 0 eV (a metal, no gap).", "Measured on SrRuO3 (phase not stated): band gap 0 eV (metallic, no gap)."], "ground_state": {"method": "r²SCAN", "program": "dft", "energy_above_hull_meV_per_atom": 0, "band_gap_eV": 0.0, "magnetic_order": "ferromagnetic"}, "notes_on_the_results": {"notes": ["It is a half-metal in HSE06: the majority spin has a gap of 2.04 eV, with the Fermi level about 0.9 eV above the gap's lower edge.", "In r²SCAN it is a half-metal too.", "The remaining notes are on the crystal's structure and ground state.", "The crystal's relaxation began in space group C2/c with 10 atoms in the primitive cell, and ended within 0.03 Å of the higher symmetry of space group R-3c.", "The ground state leaves out spin–orbit coupling, which is strong on Ru, and can change or remove the moments, and with them the order and any gap."]}, "run_times": {"this_property": ["HSE06 single point with band energies, 2 runs (10 atoms, 5×5×5 k-mesh, bands at 12 k-points, spin-polarised): 5.4 to 10 min each on 16 vCPUs (AMD EPYC).", "PBEsol+U single point, 3 runs (10 atoms, 3×3×3 k-mesh, spin-polarised): 7 to 12 s each on 4 vCPUs, summing to 29 s.", "PBEsol+U search for the lowest filling of the orbitals (10 atoms, 3×3×3 k-mesh, spin-polarised, light settings): 2.0 min on 4 vCPUs (Intel Xeon).", "PBEsol+U single point (10 atoms, 3×3×3 k-mesh, spin-polarised): 11 s on 4 vCPUs (Intel Xeon).", "Together these used 4.3 vCPU-hours."]}}